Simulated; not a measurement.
{"formula": "Ba2Pd3Sn", "space_group": "R-3m", "property": "plasma frequency and Fermi velocity", "method": {"name": "r²SCAN", "program": "The DFT code and BoltzTraP2 26.3.1", "known_error": "In our tests on 28 metals, its plasma frequencies missed the measured ones by 13% in the median and were mostly too high, most of all in the magnets Fe and FeSn, at 1.7 and 2.6 times the measured."}, "notes": ["BoltzTraP2 interpolated the bands from 417 irreducible k-points. The sums over the Fermi surface are at 300 K, without spin–orbit coupling. The plasma frequency is Drude's, unscreened. All electrons are taken to have one mean free path λ, which isn't calculated. Correlations that make electrons heavier are left out."], "values": {"plasma_frequency_eV": 3.61, "rms_fermi_velocity_1e5_m_per_s": 4.04, "resistivity_times_mean_free_path_1e-16_ohm_m2": 16.8, "lowest_plasma_frequency_eV": 3.23, "highest_plasma_frequency_eV": 4.27, "resistivity_times_mean_free_path_along_best_axis_1e-16_ohm_m2": 11.9, "resistivity_times_mean_free_path_along_worst_axis_1e-16_ohm_m2": 21.2}, "structure": {"cell": {"a": 6.127, "c": 13.196}, "sites": [["Ba", "6c", 0, 0, 0.3714], ["Pd", "9d", 0.5, 0, 0.5], ["Sn", "3a", 0, 0, 0]], "relaxed_in": "r²SCAN", "starting_structure": "a calculated one from the Alexandria database"}, "ground_state": {"method": "r²SCAN", "program": "dft", "energy_above_hull_meV_per_atom": 99, "magnetic_order": "none"}, "notes_on_the_results": {"notes": ["The plasma frequency is 3.23 eV in the ab plane and 4.27 along c, with a root mean square of 3.61. On their own k-mesh, these sums have 0.73 states per eV and atom at the Fermi level.", "The resistivity times λ is 21.2 × 10⁻¹⁶ Ω m² in the ab plane and 11.9 along c, with a harmonic mean of 16.8."]}, "run_times": {"this_property": ["r²SCAN single point with band energies, 2 runs (6 atoms, 7×7×7 k-mesh): 11 s (bands at 65 k-points) and 16 s (bands at 189 k-points) on 4 vCPUs (AMD EPYC).", "r²SCAN single point with band energies, 3 runs (6 atoms, 7×7×7 k-mesh): from 10 s (bands at 417 k-points) to 20 s (bands at 320 k-points) on 16 vCPUs (AMD EPYC), summing to 46 s.", "BoltzTraP2, band interpolation and Boltzmann transport, 3 runs (6 atoms, 4 bands): from 5 s (65 irreducible k-points) to 5 s (417 irreducible k-points) on 4 vCPUs (AMD EPYC), summing to 15 s.", "Together these used 15 vCPU-minutes."]}}